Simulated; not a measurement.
{"formula": "BaSnS3", "space_group": "Pnma", "property": "dielectric response", "method": {"name": "r²SCAN perturbation theory for the field, and r²SCAN+rVV10 finite displacements for the vibrations, at 0 K", "program": "dft", "known_error": "In our tests against measurements, in r²SCAN, electronic permittivities of main-group and closed-shell compounds were typically 4% too high (65 crystals), and static ones under 20 were 4% off (85, mostly measured at room temperature)."}, "notes": ["In our tests on crystals that have gaps under 1.5 eV and no Pb or Bi, the electronic permittivity was up to 40% off.", "The indices and the reflectance, at normal incidence, hold well below the gap and above the vibrations, and the polarisability is by Clausius and Mossotti's relation. A single permittivity is a mean over directions, and the single index and the reflectance follow from the mean electronic permittivity. The principal indices are listed lowest first, and the birefringence is their spread.", "Tensors have x along a and y in the plane of a and b, and a Born tensor is that of the atom at its site's listed position, with a row for each direction of the field. An element's sites are numbered in the structure's order.", "The listed frequencies are harmonic, at Γ and transverse, with each degenerate set given once. Stability away from Γ wasn't calculated.", "The values leave out spin–orbit coupling.", "The remaining notes are on the crystal's structure and ground state.", "The gap in r²SCAN+rVV10 is typically 20 to 30% too narrow, by our tests."], "caution": "Some of these results are doubtful; see the notes after them.", "values": {"static_permittivity": 15.7, "electronic_permittivity": 6.81, "ionic_permittivity": 8.85, "refractive_index": 2.61, "principal_refractive_indices": [2.491, 2.643, 2.692], "birefringence": 0.201, "reflectance_below_the_gap": 0.199, "electronic_polarisability_Å3_per_formula_unit": 19.2, "static_permittivity_tensor": [[14.8, 0, 0], [0, 20.2, 0], [0, 0, 12.0]], "electronic_permittivity_tensor": [[6.99, 0, 0], [0, 7.25, 0], [0, 0, 6.21]], "born_charges_e": [{"site": "Ba", "mean": 2.8, "tensor": [[2.99, 0, -0.23], [0, 2.33, 0], [0.43, 0, 3.07]]}, {"site": "Sn", "mean": 4.21, "tensor": [[3.82, 0, 0.39], [0, 5.43, 0], [0.52, 0, 3.38]]}, {"site": "S1", "mean": -2.23, "tensor": [[-2.35, 0, 0.03], [0, -1.98, 0], [-0.04, 0, -2.35]]}, {"site": "S2", "mean": -2.41, "tensor": [[-2.04, 0, -0.52], [0, -3.15, 0], [-0.28, 0, -2.04]]}, {"site": "S3", "mean": -2.37, "tensor": [[-2.43, 0, -0.35], [0, -2.63, 0], [-0.27, 0, -2.06]]}], "infrared_active_frequencies_cm-1": [50, 69, 78, 82, 88, 92, 117, 167, 184, 184, 184, 210, 213, 213, 242, 258, 266, 268, 286, 300, 312, 329], "permittivity_that_each_adds": [0.0, 0.23, 0.07, 0.15, 0.57, 0.51, 0.22, 3.31, 0.42, 0.27, 0.09, 0.52, 1.49, 0.01, 0.04, 0.04, 0.18, 0.47, 0.14, 0.01, 0.11, 0.0], "other_optical_frequencies_cm-1": [49, 55, 57, 64, 73, 75, 75, 83, 85, 94, 101, 108, 135, 142, 165, 167, 173, 174, 177, 182, 197, 198, 211, 223, 235, 247, 251, 252, 254, 277, 289, 295, 296, 321, 333], "highest_polar_longitudinal_frequency_cm-1": 340}, "structure": {"cell": {"a": 8.533, "b": 3.933, "c": 14.56}, "sites": [["Ba", "4c", 0.0775, 0.25, 0.174], ["Sn", "4c", 0.3322, 0.25, 0.9427], ["S", "4c", 0.21, 0.25, 0.7903], ["S", "4c", 0.3387, 0.25, 0.5025], ["S", "4c", 0.4719, 0.25, 0.1011]], "relaxed_in": "r²SCAN+rVV10", "starting_structure": "a calculated one from the Materials Project"}, "ground_state": {"method": "r²SCAN+rVV10", "program": "dft", "energy_above_hull_meV_per_atom": 0, "magnetic_order": "none"}, "notes_on_the_results": {"notes": ["The least direct gap is only 1.36 eV in r²SCAN, whose gaps are usually too narrow, so the electronic permittivity and the figures that follow from it may be too large. In our tests r²SCAN's ε∞ was 7% above measurement in GaAs, but 29% in Cu₂O, whose band edge has d states.", "Of the 8.85 that the ions add to the mean permittivity, 3.31 comes from the vibration at 167 cm⁻¹ (kinetic energy 77% S and 19% Sn) and 1.49 from that at 213 cm⁻¹ (70% S and 25% Sn). The lowest vibration that adds 0.1 or more is at 69 cm⁻¹ (46% Ba, 43% Sn and 11% S), and adds 0.23. The polar vibrations' mean frequency, weighted by what each adds and taken over inverse squares, is 143 cm⁻¹.", "The lowest optical vibration's kinetic energy is 71% Sn and 24% S, and the highest one's 82% S and 18% Sn.", "The structure's symmetry forbids piezoelectricity."]}, "run_times": {"this_property": ["r²SCAN+rVV10 finite-difference Γ-point phonons with their ground state (20 atoms, 48 k-points): 2.2 min on 16 vCPUs (AMD EPYC).", "r²SCAN DFPT permittivity and Born charges with their ground state (20 atoms, 48 k-points, further k-points of its own for the field's response): 30 s on 16 vCPUs (AMD EPYC).", "Together these used 43 vCPU-minutes."]}}